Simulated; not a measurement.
{"formula": "Cu2InGaTe2Se2", "space_group": "C2", "property": "point defect", "of": {"defect": "F on Te's site"}, "method": {"name": "HSE06 supercell at one k-point, with the atoms held where r²SCAN+rVV10 left them after a search in PBEsol, and corrected for its size", "program": "VASP 6.6.1, with our DFT code for the band gap and the permittivities, our DFT code for the step to the valence-band top, and pydefect 0.10.1 for the correction", "known_error": "Twenty donors' levels were 0.13 eV from measured ones on average, but the eight deeper than 0.1 eV were 0.3 off and the worst 1.2. Any check of this hybrid's levels against measurement, here or in the notes, used r²SCAN's step from the supercell's highest filled level to the valence-band top. None was repeated with the hybrid's own step, which is used here. That step is calculated in our DFT code, and is taken to be the same in VASP."}, "notes": ["Charges from +1 to −1 were calculated, in a supercell of 48 atoms whose images lie 11.0 Å apart. There, at one mean-value k-point, away from Γ, VASP relaxed nine defect structures with PBEsol, and then, with r²SCAN+rVV10, the best at each charge that the defect held. A relaxation stops, often at its first step in the second functional, once it is predicted to gain under 4 meV more in the first or 8 meV in the second, and that gain is counted. One that runs out of steps may have up to 50 meV left. The size correction (after Kumagai and Oba) uses a static permittivity of 12.0 to 12.6 by axis, from our DFT code's perturbation theory with r²SCAN. That functional gives this crystal a direct gap of only 0.38 eV, so the permittivity is a rough one, from a coarse k-mesh that avoids the points of high symmetry.", "Only the nearest neighbours are listed, so longer bonds may be left out.", "The remaining notes are on the crystal's structure and ground state.", "r²SCAN+rVV10 puts Cu's and Ag's filled d levels too high, so such a compound's gap is typically 0.6 to 1.1 eV too narrow, and can close.", "With spin–orbit coupling a gap in r²SCAN+rVV10 is usually too narrow, so it needn't be nearer the real one than the gap without."], "values": {"host_band_gap_eV": 0.97, "stable_charges": [1, -1], "transition_levels": [{"charges": "+1/-1", "above_valence_band_eV": 0.44, "below_conduction_band_eV": 0.53}]}, "structure": {"cell": {"a": 8.336, "b": 11.744, "c": 5.893, "beta": 134.89}, "sites": [["Cu", "2a", 0, 0, 0], ["Cu", "2b", 0, 0.2748, 0.5], ["In", "2a", 0, 0.5055, 0], ["Ga", "2b", 0, 0.769, 0.5], ["Te", "4c", 0.2236, 0.1433, 0.9858], ["Se", "4c", 0.2354, 0.8826, 0.4725]], "relaxed_in": "r²SCAN+rVV10", "starting_structure": "a calculated one from the Materials Project"}, "ground_state": {"method": "r²SCAN+rVV10", "program": "our DFT code", "energy_above_hull_meV_per_atom": 34, "magnetic_order": "none"}, "notes_on_the_results": {"notes": ["VASP then ran HSE06 on three of the defect's structures and on the perfect cell, with the atoms held. Those are the states that were stable in r²SCAN or might become so, and the hybrid hasn't tested any other charge. The valence-band top is the perfect cell's highest level, moved by HSE06's own step from its k-point to the true top, and the gap of 1.0 eV is HSE06's by our DFT code. These values leave out spin–orbit coupling, which narrows the ground state's gap by 0.11 eV. The step from the perfect cell's highest filled level to the valence-band top is 0.21 eV, by two HSE06 runs in our DFT code on r²SCAN+rVV10's structures: the perfect supercell at its one k-point, and the crystal's own cell on a k-mesh. Having only one k-point shifts that level, usually downwards through the exact exchange, and counting the step from it cancels that error.", "As the Fermi level rises through the gap, the defect's charge goes from +1 to −1. (+1/−1) lies 0.44 eV above the valence-band top and 0.53 eV below the conduction-band bottom. It takes more than one electron at once (negative U), and there the charge 0 lies 0.19 eV higher.", "Counting from the valence-band top, the study from r²SCAN+rVV10's energies, in the same gap, has (+1/−1) at 0.37 eV.", "At a charge of +1, it has 1 Ga at 1.94 Å and 1 In at 2.27 Å, where Te had 2 Cu at 2.55 Å, 1 Ga at 2.61 Å and 1 In at 2.77 Å (of which 2 Cu are now 3.58 to 3.62 Å away), and lies 0.9 Å off the site. At a charge of −1, it has 1 Ga at 1.86 Å, 1 Cu at 2.52 Å and 1 In at 2.67 Å, where Te had 2 Cu at 2.55 Å, 1 Ga at 2.61 Å and 1 In at 2.77 Å (of which 1 Cu is now 3.44 Å away), and lies 1.2 Å off the site, and one In atom has moved 1.2 Å towards the defect's site."]}, "run_times": {"this_property": ["Our DFT code, r²SCAN single point, 2 runs (8 atoms): 21 s (48 k-points) and 23 s (200 k-points) on 4 vCPUs.", "Our DFT code, r²SCAN single point with band energies (8 atoms, 128 k-points, bands at 180 k-points): 18 s on 16 vCPUs (AMD EPYC).", "Our DFT code, r²SCAN single point with band energies, 2 runs (8 atoms): 15 s (128 k-points, bands at 5 k-points) and 19 s (112 k-points, bands at 4 k-points) on 4 vCPUs.", "Our DFT code, HSE06 single point with band energies (8 atoms, 75 k-points, bands at 2 k-points): 2.3 min on 16 vCPUs (AMD EPYC).", "Our DFT code, HSE06 single point (8 atoms, 75 k-points): 77 s on 16 vCPUs (AMD EPYC).", "Our DFT code, r²SCAN DFPT permittivity and Born charges with their ground state (8 atoms, 45 k-points): 8.3 min on 4 vCPUs (Intel Xeon 6975P-C).", "Our DFT code, r²SCAN DFPT Γ-point phonons with their ground state (8 atoms, 45 k-points): 45 min on 4 vCPUs (Intel Xeon 6975P-C).", "pydefect, finite-size charge corrections, 10 runs: 2 to 3 s each on 4 vCPUs (AMD EPYC), summing to 22 s.", "Our DFT code, HSE06 single point of the perfect supercell for the step to the valence-band top (48 atoms, 1 k-point): 22 s on 16 vCPUs (Intel Xeon).", "Our DFT code, HSE06 single point with band edges for the step to the valence-band top (8 atoms, 125 k-points): 15 s on 16 vCPUs (Intel Xeon).", "Its runs, timed or not, include those on the perfect crystal, and the semilocal search for the defect's structures."]}}